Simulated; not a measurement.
{"formula": "AgIn3Se5", "space_group": "P1", "property": "Pockels effect", "method": {"name": "r²SCAN perturbation theory for χ⁽²⁾, the Raman tensors and the Born charges, and r²SCAN+rVV10 finite displacements for the vibrations at Γ, in a clamped cell at 0 K and at low optical frequency", "program": "The DFT code, with our own scripts for combining those by Veithen, Gonze and Ghosez's formula", "known_error": "In our tests on three crystals whose gaps in r²SCAN are under 1.5 eV, CdSe's r was 0.9 times the measured one, GaAs's 1.4 times, and CuCl's had the wrong sign."}, "notes": ["r is in Voigt's notation, with x along a and y in the plane of a and b. Symmetry gives the entries that aren't listed, and all change sign in the inverted crystal.", "Each largest value is over all polarisations of the light and directions of the field. The field's sense, which isn't given, is the one that makes r positive, and its parts' signs follow that.", "A field E changes the refractive index n by −n³rE/2.", "The electrons' and the ions' parts are given for the six largest entries only.", "The remaining notes are on the crystal's structure and ground state.", "r²SCAN+rVV10 puts Cu's and Ag's filled d levels too high, so such a compound's gap is typically 0.6 to 1.1 eV too narrow, and can close."], "structure": {"cell": {"a": 5.833, "b": 7.163, "c": 7.208, "alpha": 80.8, "beta": 66.04, "gamma": 66.03}, "sites": [["Ag", "1a", 0, 0, 0], ["In", "1a", 0.3984, 0.7922, 0.3633], ["In", "1a", 0.5587, 0.1981, 0.5701], ["In", "1a", 0.7773, 0.5779, 0.789], ["Se", "1a", 0.1489, 0.3124, 0.9047], ["Se", "1a", 0.324, 0.6545, 0.0926], ["Se", "1a", 0.4916, 0.1216, 0.2652], ["Se", "1a", 0.7741, 0.4806, 0.4541], ["Se", "1a", 0.9285, 0.8963, 0.6819]], "relaxed_in": "r²SCAN+rVV10", "starting_structure": "a guess, made by putting other elements into another crystal's structure, and relaxing or resizing it with learned potentials"}, "values": {"largest_r_pm_per_V": 7.06, "largest_n3r_pm_per_V": 149, "largest_n3r_over_the_permittivity_along_the_field_pm_per_V": 13.2, "of_the_largest_r": {"light_polarised": "at θ = 68° from z and φ = −125° from x", "field": "at θ = 71° from z and φ = −123° from x", "electrons_part_pm_per_V": 5.7, "ions_part_pm_per_V": 1.36, "clamped_permittivity_along_the_field": 11.3, "vibrations_that_give_most": [{"frequency_cm-1": 151, "part_pm_per_V": 1.08, "kinetic_energy": "56% on Se and 35% on Ag"}]}, "r_pm_per_V": {"r62": -4.2, "r21": -3.98, "r53": 3.63, "r41": 3.49, "r63": 3.48, "r31": 3.32, "r52": 3.27, "r42": 1.21, "r51": 1.13, "r23": 0.95, "r13": 0.9, "r61": 0.83, "r22": -0.66, "r12": 0.58, "r33": -0.37, "r11": -0.21, "r43": -0.19, "r32": -0.15}, "electrons_parts_pm_per_V": {"r62": -3.24, "r21": -3.15, "r53": 2.37, "r41": 2.85, "r63": 2.81, "r31": 2.46}, "ions_parts_pm_per_V": {"r62": -0.96, "r21": -0.83, "r53": 1.26, "r41": 0.64, "r63": 0.68, "r31": 0.87}, "refractive_indices_for_light_polarised": {"at θ = 13° from z and φ = 134° from x": 2.706, "at θ = 82° from z and φ = 5° from x": 2.748, "at θ = 80° from z and φ = −87° from x": 2.776}}, "ground_state": {"method": "r²SCAN+rVV10", "program": "dft", "energy_above_hull_meV_per_atom": 1, "magnetic_order": "none"}, "notes_on_the_results": {"notes": ["The electrons' response keeps r²SCAN's own gap, which is about 0.9 eV on its k-mesh, though a mesh can miss the band edges. The cell is clamped, as above its acoustic resonances, so the part that a piezoelectric strain adds is left out.", "The product n³r is largest for about the same light and field as r.", "The ratio of n³r to the clamped permittivity along the field is largest for about the same light and field as r."]}, "run_times": {"this_property": ["r²SCAN DFPT Raman tensors and χ⁽²⁾ with their ground state (9 atoms, 4×4×4 k-mesh, 252-point k-mesh for the density and further k-points of its own for the field's response): 36 min on 16 vCPUs (Intel Xeon).", "r²SCAN+rVV10 finite-difference Γ-point phonons with their ground state (9 atoms, 120 k-points): 4.9 min on 16 vCPUs (AMD EPYC).", "r²SCAN DFPT permittivity and Born charges with their ground state (9 atoms, 120 k-points, further k-points of its own for the field's response): 1.9 min on 16 vCPUs (AMD EPYC).", "Together these used 11 vCPU-hours."]}}